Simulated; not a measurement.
{"formula": "C18H14N4", "space_group": "P-1", "property": "Bader charges", "method": {"name": "r²SCAN+rVV10, with Bader's analysis of the density", "program": "our DFT code", "known_error": "In our tests on over 100 crystals, our DFT code's and VASP's mean charges of an element differed by 0.01 e in the median, and by about 0.3 e at most, in perchlorates, where our DFT code's match a calculation with all the electrons."}, "notes": ["Sites are numbered by element in the order of the structure's list, and are given only where an element's atoms differ by 0.05 e or more.", "A Bader charge is not an oxidation state: in a salt it's usually smaller, and in an alloy it also counts how the atoms share the space.", "Our own script averages the atoms' charges, and gives any maximum of the density on a bond between two like atoms of a non-metal or metalloid to those atoms.", "The remaining notes are on the crystal's structure and ground state.", "In a crystal of molecules, the gap in r²SCAN+rVV10 was typically 35 to 45% narrower than by G₀W₀ in our tests."], "values": {"mean_charges_e": {"C": 0.23, "H": 0.07, "N": -1.29}, "charges_of_unlike_sites_e": {"C1": -0.06, "C2": 0.57, "C3": -0.05, "C4": 0.06, "C5": -0.03, "C6": -0.03, "C7": -0.02, "C8": -0.02, "C9": 0.55, "C10": -0.02, "C11": -0.04, "C12": -0.01, "C13": 1.13, "C14": -0.08, "C15": 0.57, "C16": -0.03, "C17": 0.57, "C18": 1.16, "H1": 0.1, "H2": 0.04, "H3": 0.08, "H4": 0.1, "H5": 0.09, "H6": 0.04, "H7": 0.04, "H8": 0.06, "H9": 0.1, "H10": 0.04, "H11": 0.06, "H12": 0.06, "H13": 0.06, "H14": 0.06}, "mean_basin_volumes_Å3": {"C": 9.5, "H": 6.1, "N": 16.7}}, "structure": {"cell": {"a": 5.853, "b": 9.364, "c": 12.672, "alpha": 109.94, "beta": 91.51, "gamma": 96.53}, "sites": [["C", "2i", 0.024, 0.3052, 0.1504], ["C", "2i", 0.0215, 0.8382, 0.1591], ["C", "2i", 0.0282, 0.3059, 0.2723], ["C", "2i", 0.0648, 0.3741, 0.7089], ["C", "2i", 0.0605, 0.5873, 0.1831], ["C", "2i", 0.0808, 0.5898, 0.3778], ["C", "2i", 0.0944, 0.4421, 0.1237], ["C", "2i", 0.111, 0.4446, 0.3661], ["C", "2i", 0.1208, 0.8573, 0.5218], ["C", "2i", 0.1442, 0.7137, 0.1452], ["C", "2i", 0.2007, 0.72, 0.7951], ["C", "2i", 0.2053, 0.718, 0.4707], ["C", "2i", 0.294, 0.9474, 0.0766], ["C", "2i", 0.3078, 0.4552, 0.7304], ["C", "2i", 0.3517, 0.7208, 0.0936], ["C", "2i", 0.3635, 0.6077, 0.7689], ["C", "2i", 0.4266, 0.7111, 0.512], ["C", "2i", 0.45, 0.9535, 0.6346], ["H", "2i", 0.0504, 0.1258, 0.5025], ["H", "2i", 0.0745, 0.2514, 0.6777], ["H", "2i", 0.07, 0.1999, 0.0916], ["H", "2i", 0.0807, 0.2021, 0.2791], ["H", "2i", 0.1411, 0.1554, 0.8013], ["H", "2i", 0.1816, 0.4226, 0.0463], ["H", "2i", 0.2124, 0.426, 0.432], ["H", "2i", 0.2765, 0.8391, 0.8256], ["H", "2i", 0.3526, 0.0415, 0.0479], ["H", "2i", 0.446, 0.3839, 0.7156], ["H", "2i", 0.4618, 0.6312, 0.0822], ["H", "2i", 0.4501, 0.9505, 0.3003], ["H", "2i", 0.4556, 0.3455, 0.2169], ["H", "2i", 0.5091, 0.6091, 0.4742], ["N", "2i", 0.0938, 0.9537, 0.1247], ["N", "2i", 0.2418, 0.9751, 0.6028], ["N", "2i", 0.4278, 0.8364, 0.0597], ["N", "2i", 0.4512, 0.1737, 0.4064]], "relaxed_in": "r²SCAN+rVV10", "starting_structure": "a measured one from the Crystallography Open Database"}, "ground_state": {"method": "r²SCAN+rVV10", "program": "our DFT code", "energy_above_hull_meV_per_atom": 281, "magnetic_order": "none"}, "run_times": {"this_property": ["Our DFT code, r²SCAN+rVV10 single point with Bader charges (72 atoms, 72 k-points): 58 s on 16 vCPUs (Intel Xeon)."]}}